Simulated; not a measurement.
{"formula": "InN", "space_group": "P6_3mc", "property": "the electronic permittivity and Born charges in a chosen functional, on the same structure", "method": {"name": "the electrons' response, starting from the crystal as relaxed in r²SCAN", "program": "our DFT code", "settings": {"functional": "pbesol"}, "in_general": "Perturbation theory in the chosen functional, with no U, gives the electrons' response to a uniform field, with local fields and exchange and correlation. The structure and magnetic order stay the ground state's, so a difference between functionals is the electrons' alone. Against about 20 crystals' measurements, the mean permittivity in PBEsol was typically 10% high, in r²SCAN 4% high and in HSE06 2% off, more at narrow gaps. Our DFT code, or in a repeat VASP, gives the permittivity and the Born charges, and our own scripts impose the crystal's symmetry and the charges' sum rule, and take square roots for the indices."}, "values": {"electronic_permittivity_in_PBEsol": null, "refractive_index_in_PBEsol": null, "birefringence_in_PBEsol": null}, "structure": {"cell": {"a": 3.548, "c": 5.722}, "sites": [["In", "2b", "1/3", "2/3", 0], ["N", "2b", "1/3", "2/3", 0.3794]], "relaxed_in": "r²SCAN", "starting_structure": "a measured one from the Crystallography Open Database"}, "notes_on_the_results": {"notes": ["Electronic permittivity: no result. In PBEsol the crystal has no gap, or almost none, and so no permittivity."]}, "run_times": {"this_calculation": ["Our DFT code, PBEsol single point (4 atoms, 847 k-points): 2 s on 4 vCPUs (Intel Xeon)."]}}